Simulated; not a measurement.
{"formula": "C14H10Br2Cu2N4", "space_group": "C2/c", "property": "point defect", "of": {"defect": "C vacancy", "site": ["C", "8f", 0.0017, 0.0735, 0.8263]}, "method": {"name": "r²SCAN+rVV10 supercell at one k-point, searched from several starting structures in PBEsol, corrected for its size, and set against HSE06's band edges", "program": "VASP 6.6.1, with our DFT code for the band edges and the permittivity, and pydefect 0.10.1 for the correction"}, "notes": ["Only the nearest neighbours are listed, so longer bonds may be left out.", "The remaining notes are on the crystal's structure and ground state.", "r²SCAN binds monovalent Cu in halides too weakly against divalent Cu and the metal, by 0.3 to 0.5 eV for each Cu atom in our tests against measurement. So it makes the real CuCl, CuBr and CuI unstable, and halides with less Cu too stable.", "r²SCAN+rVV10 puts Cu's and Ag's filled d levels too high, so such a compound's gap is typically 0.6 to 1.1 eV too narrow, and can close."], "caution": "Some of these results are doubtful; see the notes after them.", "structure": {"cell": {"a": 10.616, "b": 16.894, "c": 9.164, "beta": 112.8}, "sites": [["Cu", "8f", 0.02, 0.1578, 0.1233], ["C", "8f", 0.0017, 0.0735, 0.8263], ["C", "8f", 0.0206, 0.2098, 0.8331], ["C", "8f", 0.0727, 0.2777, 0.9394], ["C", "8f", 0.1266, 0.3252, 0.1937], ["C", "8f", 0.1272, 0.3452, 0.8986], ["C", "8f", 0.1727, 0.3963, 0.1576], ["C", "8f", 0.1733, 0.4062, 0.0072], ["N", "8f", 0.0194, 0.1408, 0.9076], ["N", "8f", 0.0735, 0.268, 0.0862], ["H", "8f", -0.0045, 0.0185, 0.884], ["H", "8f", 0.1308, 0.3131, 0.3117], ["H", "8f", 0.1349, 0.3496, 0.7846], ["H", "8f", 0.2095, 0.4423, 0.2465], ["H", "8f", 0.2132, 0.4601, 0.9774], ["Br", "8f", 0.1952, 0.1108, 0.3757]], "relaxed_in": "r²SCAN+rVV10", "starting_structure": "a measured one from the Crystallography Open Database"}, "values": {"host_band_gap_eV": 1.71, "stable_charges": null, "transition_levels": null, "formation_energy_with_fermi_level_at_valence_band_top_eV": {"0": null}, "formation_energy_with_fermi_level_in_mid_gap_eV": null, "growth_for_these_energies": {"chemical_potentials_from_elements_at_0_K_eV": {"C": 0.0}, "in_equilibrium_with": ["the phases into which the crystal would decompose, in its place", "elemental C", "solid C₃H₆N₆"]}}, "ground_state": {"method": "r²SCAN+rVV10", "program": "our DFT code", "energy_above_hull_meV_per_atom": 246, "magnetic_order": "none"}, "notes_on_the_results": {"notes": ["Charges from +2 to −2 were calculated, in a supercell of 128 atoms whose images lie 10.6 Å apart. There, at one mean-value k-point, away from Γ, VASP relaxed ten defect structures with PBEsol, and then, with r²SCAN+rVV10, the best at each charge that the defect held. A relaxation stops, often at its first step in the second functional, once it is predicted to gain under 4 meV more in the first or 8 meV in the second, and that gain is counted. One that runs out of steps may have up to 50 meV left. The size correction (after Kumagai and Oba) uses a static permittivity of 3.6 to 6.6 by axis. Of two sites it is on the one that is lowest at a charge of 0, by 0.77 eV in PBEsol. Its other charges were started only there, and on another site its levels may differ. Of the seven sites that C has, only three were calculated.", "Aligned by the mean electrostatic potential, HSE06's valence-band top lies 0.71 eV below r²SCAN+rVV10's, and its conduction-band bottom 0.24 eV above r²SCAN+rVV10's, whose gap is 0.77 eV with the supercell's settings. Unless it is said below, a deep level stays put while those edges move, so its depth changes by that edge's shift.", "The defect seems to be neutral at every Fermi level, with no level in the gap. At a charge of 0 the hole has a wide orbital made of the band's own states, so that hole's energy is counted from the valence-band top, and moves with it from r²SCAN to HSE06. It isn't clear whether one of its orbitals shifts with a band edge from r²SCAN to HSE06, which leaves its formation energy unsettled.", "At a charge of 0, one H atom nearby moves 1.4 Å, into the empty site, and then has 1 C at 1.10 Å.", "By these energies the crystal can't form from Br₂, H₂ and N₂ at 1000 K and 1 bar (−1.08 eV for Br, −0.71 eV for H and −1.03 eV for N), so, of the growths that its competing phases allow, the one that needs the least of those gases is taken, whether or not it is the best. These energies put the crystal 246 meV per atom above its competing phases of other formulas, so it is taken as level with them, which narrows the chemical potentials' range or fixes them.", "It didn't settle on every site, so a lower one may have been missed.", "A separate search, for the crystal's doping limits, found this defect lower, with a formation energy at the valence-band top of 3.91 eV at a charge of −2, though perhaps on another site. So a stable charge or a level may be missing or wrong here.", "These numbers aren't settled, and are only for information. The charges that came out stable are 0. With the Fermi level at the valence-band top, the formation energy came out at 3.44 eV at a charge of 0. In mid-gap the formation energy came out at 3.44 eV.", "No growth is in equilibrium with so unstable a crystal. Its own atoms' chemical potentials are on average 0.25 eV higher than those that are used, and one element's may be many times that, which would shift the formation energies, but not the levels."], "on_the_method": {"known_error": "This sort of defect wasn't checked systematically, but donors' levels deeper than 0.1 eV were 0.4 eV from measured ones on average, and anion vacancies' 0.6 eV; formation energies were 0.5 eV off for Schottky and Frenkel pairs, nearly all in halides, and a like calculation of neutral oxygen vacancies was 0.8 eV off."}}, "run_times": {"this_property": ["Our DFT code, r²SCAN single point, 2 runs (64 atoms): 14 s (18 k-points) and 19 s (60 k-points) on 16 vCPUs (AMD EPYC).", "Our DFT code, r²SCAN single point with band energies, 3 runs (64 atoms): from 16 s (36 k-points, bands at 6 k-points) to 35 s (36 k-points, bands at 72 k-points) on 16 vCPUs, summing to 73 s.", "Our DFT code, HSE06 single point with band energies (64 atoms, 18 k-points, bands at 1 k-point): 6.3 min on 32 vCPUs (Intel Xeon).", "Our DFT code, r²SCAN DFPT Γ-point phonons, permittivity and Born charges with their ground state (64 atoms, 60 k-points, further k-points of its own for the field's response): 34 min on 16 vCPUs (Intel Xeon).", "pydefect, finite-size charge corrections, 7 runs: 2 to 4 s each on 4 vCPUs (AMD EPYC), summing to 20 s.", "Its runs, timed or not, include those on the perfect crystal, and any on an element, but not those behind its hull of competing phases."]}}